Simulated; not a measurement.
{"formula": "Sc3Mg2Cu2", "space_group": "Cmmm", "property": "Bader charges", "method": {"name": "r²SCAN, with Bader's analysis of the density", "program": "our DFT code", "known_error": "In our tests on over 100 crystals, our DFT code's and VASP's mean charges of an element differed by 0.01 e in the median, and by about 0.3 e at most, in perchlorates, where our DFT code's match a calculation with all the electrons."}, "notes": ["Sites are numbered by element in the order of the structure's list, and are given only where an element's atoms differ by 0.05 e or more.", "A Bader charge is not an oxidation state: in a salt it's usually smaller, and in an alloy it also counts how the atoms share the space.", "Our own script averages the atoms' charges, and gives any maximum of the density on a bond between two like atoms of a non-metal or metalloid to those atoms.", "Electrons between the atoms, as in an electride, count as an atom's unless the density has a maximum there."], "caution": "The crystal's structure or ground state is in some doubt; see the notes after the results.", "values": {"mean_charges_e": {"Sc": 1.11, "Mg": -0.12, "Cu": -1.55}, "charges_of_unlike_sites_e": {"Sc1": 0.53, "Sc2": 1.4}, "mean_basin_volumes_Å3": {"Sc": 16.2, "Mg": 22.1, "Cu": 23.5}}, "structure": {"cell": {"a": 4.22, "b": 20.111, "c": 3.293}, "sites": [["Sc", "2a", 0, 0, 0], ["Sc", "4i", 0, 0.1759, 0], ["Mg", "4j", 0, 0.4167, 0.5], ["Cu", "4j", 0, 0.2829, 0.5]], "relaxed_in": "r²SCAN", "starting_structure": "a calculated one from the Alexandria database"}, "ground_state": {"method": "r²SCAN", "program": "our DFT code", "energy_above_hull_meV_per_atom": 38, "magnetic_order": "ferromagnetic", "kind_of_order_is_decided_in_this_method": false}, "notes_on_the_results": {"notes": ["The remaining notes are on the crystal's structure and ground state.", "The magnetic order is undecided, since the lowest states are too close to rank with confidence. DFT often gives a metal weak moments that the real one lacks, so this one's may not be real."]}, "run_times": {"this_property": ["Our DFT code, r²SCAN single point with Bader charges (7 atoms, 640 k-points, spin-polarised): 34 s on 16 vCPUs (AMD EPYC)."]}}